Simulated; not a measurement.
{"formula": "KBC4O8", "space_group": "Cmcm", "property": "elastic stiffness", "method": {"name": "r²SCAN, from the stresses under strains of about 1% with the atoms relaxed, at 0 K", "program": "dft", "known_error": "In our tests of r²SCAN on semiconductors and insulators without moments, the bulk modulus was typically 6% from the measured one (167 crystals), and the shear modulus 4%, mostly too high (57)."}, "notes": ["The constants are the independent ones, in Voigt's notation, with x along a and y in the plane of a and b.", "The first three moduli are a polycrystal's, as Hill's means of Reuss's and Voigt's bounds, and they give the sound speeds and the Debye temperature. The hydrostatic bulk modulus is a single crystal's, in the limit of zero pressure. The minimum conductivity is Cahill's estimate of what vibrations alone would carry in the same solid fully disordered, at high temperature, and isn't the crystal's.", "An elastically stable crystal can still have unstable vibrations.", "The remaining notes are on the crystal's structure and ground state.", "The gap in r²SCAN is typically 20 to 30% too narrow, by our tests."], "caution": "Some of these results are doubtful; see the notes after them.", "values": {"bulk_modulus_GPa": 17.0, "shear_modulus_GPa": 9.1, "young_modulus_GPa": 23.2, "poisson_ratio": 0.27, "elastically_stable": true, "elastic_constants_GPa": {"C11": 32.0, "C12": 0.3, "C13": -0.7, "C22": 99.1, "C23": 5.2, "C33": 34.1, "C44": 7.4, "C55": 2.0, "C66": 3.5}, "density_g_per_cm3": 2.03, "hydrostatic_bulk_modulus_GPa": 14.5, "bulk_modulus_bounds_GPa": [14.5, 19.4], "shear_modulus_bounds_GPa": [4.9, 13.3], "universal_anisotropy_index": 8.8, "bulk_over_shear_modulus": 1.86, "young_moduli_along_x_y_z_GPa": [32.0, 98.3, 33.8], "linear_compressibilities_along_x_y_z_per_TPa": [31.8, 8.49, 28.7], "longitudinal_sound_speed_km_per_s": 3.79, "transverse_sound_speed_km_per_s": 2.12, "mean_sound_speed_km_per_s": 2.36, "debye_temperature_K": 297, "minimum_lattice_thermal_conductivity_W_per_m_K": 0.8}, "structure": {"cell": {"a": 8.243, "b": 10.974, "c": 8.184}, "sites": [["K", "4c", 0, 0.0686, 0.25], ["B", "4c", 0, 0.5695, 0.25], ["C", "8f", 0, 0.2346, 0.6561], ["C", "8g", 0.0932, 0.373, 0.25], ["O", "8f", 0, 0.1458, 0.5697], ["O", "8f", 0, 0.3493, 0.6069], ["O", "8g", 0.1425, 0.4877, 0.25], ["O", "8g", 0.1773, 0.2834, 0.25]], "relaxed_in": "r²SCAN", "starting_structure": "a measured one from the Crystallography Open Database"}, "ground_state": {"method": "r²SCAN", "program": "dft", "energy_above_hull_meV_per_atom": 77, "magnetic_order": "none"}, "notes_on_the_results": {"notes": ["The crystal is so anisotropic that its polycrystal's shear modulus, and what follows from that, is only a rough guide."]}, "run_times": {"this_property": ["r²SCAN relaxation in a fixed cell for the elastic constants, 7 runs (28 atoms, 60 k-points): from 13 s (3 steps) to 24 s (7 steps) on 16 vCPUs (AMD EPYC), summing to 2.4 min."]}}